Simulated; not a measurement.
{"fragment": "cyclo[CCH(O)CHCHCHCH]", "formula": "C6H5O", "face": "Rh(211)", "about": "Part of a network of reactions for the thermal atomic layer deposition of Rh on itself. The slab was cut from the crystal at rev-vdW-DF2's lattice (a = 3.811 Å), and is 8.4 Å thick, with its lowest 50% of atoms held. It has (111) terraces three atoms wide, between (100) steps. In rev-vdW-DF2's tests of this slab with Cl, CO and an adatom, a finer k-mesh than the energies' moved an energy of adsorption by up to 0.02 eV (1.3%), a wider cell (where the site was the same) by 0.006 eV (0.4%), and more held layers by 0.03 eV (1.7%), where the percentages are of those energies' mean size. The clean slab has no moment in rev-vdW-DF2, but r²SCAN+rVV10 has a magnetic state that is 2 meV an atom lower, which isn't used.", "method": "Plane-wave PAW DFT. rev-vdW-DF2 made the structures and vibrations, from starts that learned potentials proposed, and r²SCAN+rVV10, optB88-vdW and RPBE are single points on those structures. optB88-vdW is close kin to rev-vdW-DF2, so their agreement shows little, and RPBE has no dispersion, so it binds large fragments too weakly. A star marks what is adsorbed. Each fragment is alone in its cell on a clean face, where a film that grows is crowded and rough. Energies are electronic, with no zero-point energy unless they say so. The slab is Rh72, with its lowest 36 atoms held, in a cell of 1.07 nm² by 25 Å, with a dipole correction. Its k-mesh is 2×2 shifted for structures and 3×3 for energies, which are extrapolated from a Gaussian smearing of 0.2 eV. Each energy had a search for lower electronic states. rev-vdW-DF2's also tested for a magnet, and the other methods have spin only where it found one. Free molecules and solids were relaxed in rev-vdW-DF2 too, in cells and meshes of their own, and each method has one cutoff for them and the slab. Atoms count as bonded within 1.22 times the sum of their covalent radii plus 0.1 Å, and hollows of different stacking aren't told apart. Wavenumbers are with the slab held still, so by the reduced mass the stretch of a bond to one of its atoms is too low, by up to about half where that atom is much the lighter.", "search": "The learned potential PET-MAD relaxed 112 starts, which were made by docking it at random sites. It then tried 96 changes to the lowest. Another learned potential relaxed 144 more starts. DFT relaxed 5 of the proposed structures.", "known_errors": ["Against 9 binding energies of H, O and small molecules on Ru, Rh and Ir, derived from measurements, the mean absolute error was 0.33 eV (29% of the mean size) in rev-vdW-DF2, 0.49 (43%) in r²SCAN+rVV10, 0.33 (29%) in optB88-vdW and 0.29 (25%) in RPBE. In rev-vdW-DF2, all of them were too strong. RPBE's error is mostly that of NH₃ and two alkanes, which it binds too weakly or not at all. In rev-vdW-DF2, 7 differences between them of over 0.2 eV (0.61 on average) were 25% off, and 100% had the right sign. So rev-vdW-DF2 missed our pass mark (0.2 eV and 25%, with differences under 50% off and 85% right in sign). Trends between faces are barely tested. No measured case had a halogen, a precursor or a large ligand, or was on Mo or a compound.", "A random 75 early fragments were searched again, about three times as hard and from another seed. In rev-vdW-DF2 that found a state over 0.1 eV lower (3% of a mean formation energy) in 6 of them, by at most 0.8 eV. The larger ones among them had had about 50 to 65 starts on PET-MAD, where later ones have 112."], "first_starts_that_became_something_else_on_PET-MAD": {"cyclo[C(O)CCHCHCHCH]* + H*": 19, "CHCHCHCHCCHO*": 4, "CCHCHCHCHCHO*": 4, "cyclo[CCH(O)CHCCHCH]* + H*": 2, "others": 9}, "formation_energy_eV": {"reaction": "H2O(g) + 6 CH4(g) → cyclo[CCH(O)CHCHCHCH]* + 10.5 H2(g)", "rev-vdW-DF2": 5.62, "r²SCAN+rVV10": 6.11, "optB88-vdW": 5.71, "RPBE": 8.64, "range": "3.02 eV, 46% of their mean size (0.49 eV without RPBE)", "signs": "agree"}, "in_rev-vdW-DF2": {"bonded": "O to 2 Rh; C to 2 Rh; C to 1 Rh (×4)", "bonds_to_the_slab_Å": {"O1–Rh(s)": [2.05, 2.13], "C4–Rh(s)": [2.06, 2.06], "C5–Rh(s)": [2.29], "C7–Rh(s)": [2.17], "C9–Rh(s)": [2.46], "C11–Rh(s)": [2.12]}, "own_bonds_Å": {"O1–C2": 1.43, "C2–C4": 1.52, "C4–C5": 1.47, "C5–C7": 1.43, "C7–C9": 1.45, "C2–C11": 1.52, "C9–C11": 1.43}, "bader_charge_e": -0.73, "bader_charges_e": {"O1": -0.93, "C2": 0.51, "C4": -0.2, "C5": -0.08, "C7": -0.07, "C9": -0.1, "C11": -0.08}, "work_function_eV": {"clean": 5.15, "with_it": 4.48}, "d_band_centre_of_the_bonded_atoms_when_clean_eV": -1.78, "largest_move_of_a_slab_atom_Å": 0.2, "wavenumbers_cm-1": "122 181 224 258 300 324 389 454 470 520 539 544 655 740 772 785 845 897 918 935 968 977 1054 1089 1144 1199 1232 1284 1316 1374 1383 2811 2957 2969 3009 3061", "poses_and_their_eV_above_it_on_the_structures_mesh": [["O to 2 Rh; C to 2 Rh; C to 1 Rh (×4)", 0.0], ["O to 1 Rh; C to 2 Rh; C to 1 Rh (×4)", 0.25], ["O to 2 Rh; C to 2 Rh; C to 1 Rh (×4)", 0.32], ["O to 2 Rh; C to 2 Rh (×2); C to 1 Rh (×3)", 0.46]], "structure_Å": "O1 0.00 0.00 0.75; C2 -0.58 1.15 1.37; H3 -0.84 0.85 2.41; C4 -1.84 1.67 0.68; C5 -2.22 3.03 1.07; H6 -3.28 3.26 1.22; C7 -1.26 3.97 1.57; H8 -1.58 4.83 2.15; C9 0.14 3.58 1.63; H10 0.84 4.23 2.16; C11 0.51 2.21 1.41; H12 1.45 1.86 1.85; Rh(s) 0.43 0.25 -1.32; Rh(s) -1.11 -1.56 0.03; Rh(s) -1.68 1.91 -1.36; Rh(s) -3.15 0.23 0.01; Rh(s) -1.44 4.46 -0.53; Rh(s) 0.81 2.81 -0.61"}, "run_times": ["a search for a fragment's poses with the learned potential PET-MAD (84 atoms): 568 s on 16 vCPUs (Intel Xeon).", "relaxations with a learned potential, and not DFT (84 atoms): 34 s on one shared H100.", "rev-vdW-DF2 relaxation of a slab, 6 runs (72 to 84 atoms): 34 to 353 s each on 16 vCPUs (AMD EPYC, Intel Xeon).", "rev-vdW-DF2 single point on a slab, with a search for lower electronic states, 3 runs (72 to 84 atoms): 25 to 363 s each on 16 vCPUs (AMD EPYC).", "r²SCAN+rVV10 single point on a slab, with a search for lower electronic states, 2 runs (72 to 84 atoms): 122 to 210 s each on 16 vCPUs (AMD EPYC).", "optB88-vdW single point on a slab, with a search for lower electronic states, 2 runs (72 to 84 atoms): 38 to 81 s each on 16 vCPUs (AMD EPYC, Intel Xeon).", "RPBE single point on a slab, with a search for lower electronic states, 2 runs (72 to 84 atoms): 29 to 110 s each on 16 vCPUs (AMD EPYC, Intel Xeon).", "rev-vdW-DF2 force constants of an adsorbate by finite differences in the DFT code, 2 runs (84 atoms): 611 to 774 s each on 16 vCPUs (AMD EPYC)."]}